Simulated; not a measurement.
{"material": "monolayer PtTe₂ on Cr(110)", "family": "contacts to monolayer semiconductors", "design": {"channel": "1T-PtTe2", "contact": "Cr", "face": null}, "system": "monolayer PtTe₂ on Cr(110)", "channel": "PtTe₂", "contact": "Cr", "contact_structure": "bcc", "contact_face": "(110)", "method": "One unstrained sheet on a slab of the contact, relaxed in r²SCAN+rVV10 by our DFT code, with 0.1 eV of Gaussian smearing, from a structure that the learned potential PET-MAD had chosen and relaxed. The free sheet's HSE06 band edges, with spin–orbit shifts from r²SCAN in VASP, are placed by the electrostatic potential at the sheet's innermost atoms. The values are the cells' weighted mean.", "check_against_measurements": {"summary": "Against published spectra of 18 monolayers on clean conductors (such as those of Bruix et al.), hole barriers were 0.20 eV off (root mean square, and 0.64 at worst), and the change from one channel to another 0.13 eV off, while three monolayer transistors' electron barriers (Xing et al. and Liu et al.) were 0.16 to 0.63 eV under the calculated ones. The change from one contact to another is much less sure: in those spectra it was 0.23 eV off, no better than predicting no change (0.20), and in devices, mostly of thicker flakes that were calculated as one sheet, it was 0.34 eV off against 0.42, a gain that rests on one laboratory's series, with only 5 of 14 large calculated changes measured at half their size or more. One more measured contact gave no result, as its relaxation didn't settle. A later comparison, with one spectrum each of MoSSe, WSSe, PtTe₂, phosphorene, arsenene and PbI₂ (such as that of Sakano et al.), was worse: their hole barriers were 0.38 eV off (0.73 for phosphorene), and a change of channel 0.41 eV, against 0.73 for predicting none. Beyond those, only the dichalcogenides of Mo and W, PtSe₂, InSe and GaSe were compared. The other properties, the metallic compounds and most of the other contacts weren't.", "properties": {"electron barrier": {"bar": "missed, with an error of 0.23 eV in a change of contact in spectra, against 0.20 for predicting no change, though it met the bar in devices and, over all the spectra, for a change of channel", "least_change_taken_as_resolved": "0.45 eV"}, "hole barrier": {"bar": "missed, with an error of 0.23 eV in a change of contact in spectra, against 0.20 for predicting no change, though it met the bar in devices and, over all the spectra, for a change of channel", "least_change_taken_as_resolved": "0.45 eV"}}, "failed": {"a barrier's change between two contacts, against spectra": "an error in a change of 0.23 eV, against a bar of 0.40 and 0.20 for predicting no change, though it beat that against devices"}}, "limits": "This is an ideal, clean and static contact to an undoped sheet, unlike a metal that is evaporated straight onto one. The free sheet's edges are moved rigidly, which leaves out the contact's screening of the gap and the mixing of their states. Barriers read from transistors can be far lower. Only pure Fe, Co and Ni have spin, and no charge density wave is looked for, though a contact's free top layer can relax into one. The sheet can shift one thin slab's work function by up to about 0.3 eV.", "caution": "Some of these results are doubtful; see the notes after them.", "definitions": "The electron barrier is the sheet's conduction edge less the Fermi level, and the hole barrier the Fermi level less its valence edge. The spacing is between the two facing planes of atoms. The work of separation parts the two without letting either relax.", "free_sheet": {"structure": "1T", "lattice_A": [3.959, 3.959], "ionisation_energy_eV": 4.578, "electron_affinity_eV": 3.926}, "values": {"electron_barrier_eV": 1.042, "hole_barrier_eV": -0.391, "work_function_of_slab_underside_eV": 5.055, "vacuum_level_change_on_adding_sheet_eV": -0.356, "rigid_work_of_separation_J_per_m2": 2.012, "spacing_between_outer_planes_A": 2.39}, "cells": [{"contact_thickness": "5 planes", "contact_strains": [0.0001, -0.0084], "area_A2": 95.0, "weight": 0.5, "values": {"electron_barrier_eV": 1.045, "hole_barrier_eV": -0.394, "work_function_of_slab_underside_eV": 5.044, "vacuum_level_change_on_adding_sheet_eV": -0.344, "rigid_work_of_separation_J_per_m2": 2.017, "spacing_between_outer_planes_A": 2.388}, "largest_force_eV_per_A": 0.017, "structure_from_learned_potential": {"cell_A": [[3.959, 0.0, 0.0], [-1.979, 23.998, 0.0], [0.0, 0.0, 27.286]], "symbols": ["Te", "Pt", "Te", "Te", "Pt", "Te", "Te", "Pt", "Te", "Te", "Pt", "Te", "Te", "Pt", "Te", "Te", "Pt", "Te", "Te", "Pt", "Te", "Cr", "Cr", "Cr", "Cr", "Cr", "Cr", "Cr", "Cr", "Cr", "Cr", "Cr", "Cr", "Cr", "Cr", "Cr", "Cr", "Cr", "Cr", "Cr", "Cr", "Cr", "Cr", "Cr", "Cr", "Cr", "Cr", "Cr", "Cr", "Cr", "Cr", "Cr", "Cr", "Cr", "Cr", "Cr", "Cr", "Cr", "Cr", "Cr", "Cr", "Cr", "Cr", "Cr", "Cr", "Cr", "Cr", "Cr", "Cr", "Cr", "Cr", "Cr", "Cr", "Cr", "Cr", "Cr", "Cr", "Cr", "Cr", "Cr", "Cr", "Cr", "Cr", "Cr", "Cr", "Cr", "Cr", "Cr", "Cr", "Cr", "Cr", "Cr", "Cr", "Cr", "Cr", "Cr", "Cr", "Cr", "Cr", "Cr", "Cr", "Cr", "Cr", "Cr", "Cr", "Cr"], "positions_A": [[1.972, 23.57, 20.271], [1.968, 25.808, 18.786], [3.951, 24.614, 17.298], [3.947, 26.958, 20.186], [3.946, 29.253, 18.8], [5.934, 28.146, 17.195], [1.963, 30.38, 20.228], [1.971, 32.681, 18.825], [3.953, 31.561, 17.371], [3.95, 33.827, 20.286], [3.95, 36.112, 18.85], [5.929, 34.955, 17.424], [1.971, 37.301, 20.236], [1.965, 39.539, 18.751], [3.952, 38.345, 17.203], [3.942, 40.656, 20.165], [3.948, 42.978, 18.829], [5.934, 41.926, 17.235], [1.966, 44.107, 20.284], [1.971, 46.388, 18.85], [3.951, 45.249, 17.44], [0.0, 0.02, 14.975], [1.98, 1.42, 14.888], [0.001, 2.819, 14.919], [1.979, 4.242, 15.017], [0.002, 5.656, 14.926], [1.978, 7.064, 14.91], [0.002, 8.464, 14.991], [1.98, 9.894, 14.947], [0.0, 11.277, 14.93], [1.98, 12.709, 14.977], [-0.001, 14.126, 15.018], [1.981, 15.546, 14.881], [-0.001, 16.919, 14.881], [1.98, 18.343, 15.018], [0.001, 19.76, 14.958], [1.979, 21.175, 14.933], [0.001, 22.592, 14.998], [1.979, 22.586, 12.973], [1.979, 0.0, 12.973], [0.0, 1.412, 12.973], [1.979, 2.823, 12.973], [0.0, 4.235, 12.973], [1.979, 5.646, 12.973], [0.0, 7.058, 12.973], [1.979, 8.47, 12.973], [0.0, 9.881, 12.973], [1.979, 11.293, 12.973], [0.0, 12.705, 12.973], [1.979, 14.116, 12.973], [0.0, 15.528, 12.973], [1.979, 16.94, 12.973], [0.0, 18.351, 12.973], [1.979, 19.763, 12.973], [0.0, 21.174, 12.973], [1.979, 21.174, 10.943], [0.0, 22.586, 10.943], [-1.979, 23.998, 10.943], [1.979, 1.412, 10.943], [0.0, 2.823, 10.943], [1.979, 4.235, 10.943], [0.0, 5.646, 10.943], [1.979, 7.058, 10.943], [0.0, 8.47, 10.943], [1.979, 9.881, 10.943], [0.0, 11.293, 10.943], [1.979, 12.705, 10.943], [0.0, 14.116, 10.943], [1.979, 15.528, 10.943], [0.0, 16.94, 10.943], [1.979, 18.351, 10.943], [0.0, 19.763, 10.943], [1.979, 19.763, 8.928], [0.0, 21.174, 8.928], [1.979, 22.586, 8.928], [1.979, 0.0, 8.928], [0.0, 1.412, 8.928], [1.979, 2.823, 8.928], [0.0, 4.235, 8.928], [1.979, 5.646, 8.928], [0.0, 7.058, 8.928], [1.979, 8.47, 8.928], [0.0, 9.881, 8.928], [1.979, 11.293, 8.928], [0.0, 12.705, 8.928], [1.979, 14.116, 8.928], [0.0, 15.528, 8.928], [1.979, 16.94, 8.928], [0.0, 18.351, 8.928], [1.979, 18.351, 7.0], [0.0, 19.763, 7.0], [1.979, 21.174, 7.0], [0.0, 22.586, 7.0], [0.0, 0.0, 7.0], [1.979, 1.412, 7.0], [0.0, 2.823, 7.0], [1.979, 4.235, 7.0], [0.0, 5.646, 7.0], [1.979, 7.058, 7.0], [0.0, 8.47, 7.0], [1.979, 9.881, 7.0], [0.0, 11.293, 7.0], [1.979, 12.705, 7.0], [0.0, 14.116, 7.0], [1.979, 15.528, 7.0], [0.0, 16.94, 7.0]]}, "structure_after_dft": {"cell_A": [[3.959, 0.0, 0.0], [-1.979, 23.998, 0.0], [0.0, 0.0, 27.286]], "symbols": ["Te", "Pt", "Te", "Te", "Pt", "Te", "Te", "Pt", "Te", "Te", "Pt", "Te", "Te", "Pt", "Te", "Te", "Pt", "Te", "Te", "Pt", "Te", "Cr", "Cr", "Cr", "Cr", "Cr", "Cr", "Cr", "Cr", "Cr", "Cr", "Cr", "Cr", "Cr", "Cr", "Cr", "Cr", "Cr", "Cr", "Cr", "Cr", "Cr", "Cr", "Cr", "Cr", "Cr", "Cr", "Cr", "Cr", "Cr", "Cr", "Cr", "Cr", "Cr", "Cr", "Cr", "Cr", "Cr", "Cr", "Cr", "Cr", "Cr", "Cr", "Cr", "Cr", "Cr", "Cr", "Cr", "Cr", "Cr", "Cr", "Cr", "Cr", "Cr", "Cr", "Cr", "Cr", "Cr", "Cr", "Cr", "Cr", "Cr", "Cr", "Cr", "Cr", "Cr", "Cr", "Cr", "Cr", "Cr", "Cr", "Cr", "Cr", "Cr", "Cr", "Cr", "Cr", "Cr", "Cr", "Cr", "Cr", "Cr", "Cr", "Cr", "Cr", "Cr"], "positions_A": [[1.97, 23.607, 20.257], [1.967, 25.844, 18.801], [3.944, 24.684, 17.336], [3.947, 26.974, 20.225], [3.949, 29.248, 18.833], [5.93, 28.156, 17.183], [1.97, 30.38, 20.245], [1.971, 32.676, 18.819], [3.951, 31.501, 17.405], [3.95, 33.835, 20.245], [3.951, 36.126, 18.825], [5.93, 34.947, 17.421], [1.972, 37.361, 20.173], [1.972, 39.574, 18.69], [3.951, 38.34, 17.171], [3.951, 40.676, 20.117], [3.95, 43.018, 18.834], [5.931, 42.005, 17.202], [1.97, 44.152, 20.267], [1.97, 46.442, 18.843], [3.95, 45.283, 17.443], [0.0, 0.0, 14.926], [1.98, 1.387, 14.896], [-0.0, 2.811, 14.878], [1.979, 4.224, 14.99], [-0.0, 5.653, 14.91], [1.979, 7.077, 14.908], [0.0, 8.465, 14.936], [1.979, 9.9, 14.894], [-0.0, 11.267, 14.922], [1.979, 12.709, 14.914], [-0.001, 14.1, 14.98], [1.98, 15.54, 14.861], [-0.0, 16.908, 14.86], [1.979, 18.338, 14.98], [-0.0, 19.747, 14.938], [1.979, 21.166, 14.928], [0.0, 22.573, 14.926], [1.979, 22.586, 12.967], [1.979, 0.0, 12.967], [0.0, 1.412, 12.967], [1.979, 2.823, 12.967], [0.0, 4.235, 12.967], [1.979, 5.646, 12.967], [0.0, 7.058, 12.967], [1.979, 8.47, 12.967], [0.0, 9.881, 12.967], [1.979, 11.293, 12.967], [0.0, 12.705, 12.967], [1.979, 14.116, 12.967], [0.0, 15.528, 12.967], [1.979, 16.94, 12.967], [0.0, 18.351, 12.967], [1.979, 19.763, 12.967], [0.0, 21.174, 12.967], [1.979, 21.174, 10.957], [0.0, 22.586, 10.957], [-1.979, 23.998, 10.957], [1.979, 1.412, 10.957], [0.0, 2.823, 10.957], [1.979, 4.235, 10.957], [0.0, 5.646, 10.957], [1.979, 7.058, 10.957], [0.0, 8.47, 10.957], [1.979, 9.881, 10.957], [0.0, 11.293, 10.957], [1.979, 12.705, 10.957], [0.0, 14.116, 10.957], [1.979, 15.528, 10.957], [0.0, 16.94, 10.957], [1.979, 18.351, 10.957], [0.0, 19.763, 10.957], [1.979, 19.763, 8.94], [0.0, 21.174, 8.94], [1.979, 22.586, 8.94], [1.979, 0.0, 8.94], [0.0, 1.412, 8.94], [1.979, 2.823, 8.94], [0.0, 4.235, 8.94], [1.979, 5.646, 8.94], [0.0, 7.058, 8.94], [1.979, 8.47, 8.94], [0.0, 9.881, 8.94], [1.979, 11.293, 8.94], [0.0, 12.705, 8.94], [1.979, 14.116, 8.94], [0.0, 15.528, 8.94], [1.979, 16.94, 8.94], [0.0, 18.351, 8.94], [1.979, 18.351, 7.013], [0.0, 19.763, 7.013], [1.979, 21.174, 7.013], [0.0, 22.586, 7.013], [0.0, 0.0, 7.013], [1.979, 1.412, 7.013], [0.0, 2.823, 7.013], [1.979, 4.235, 7.013], [0.0, 5.646, 7.013], [1.979, 7.058, 7.013], [0.0, 8.47, 7.013], [1.979, 9.881, 7.013], [0.0, 11.293, 7.013], [1.979, 12.705, 7.013], [0.0, 14.116, 7.013], [1.979, 15.528, 7.013], [0.0, 16.94, 7.013]]}}, {"contact_thickness": "6 planes", "contact_strains": [0.0001, -0.0084], "area_A2": 95.0, "weight": 0.5, "values": {"electron_barrier_eV": 1.039, "hole_barrier_eV": -0.388, "work_function_of_slab_underside_eV": 5.066, "vacuum_level_change_on_adding_sheet_eV": -0.368, "rigid_work_of_separation_J_per_m2": 2.007, "spacing_between_outer_planes_A": 2.393}, "largest_force_eV_per_A": 0.02, "structure_from_learned_potential": {"cell_A": [[3.959, 0.0, 0.0], [-1.979, 23.998, 0.0], [0.0, 0.0, 29.303]], "symbols": ["Te", "Pt", "Te", "Te", "Pt", "Te", "Te", "Pt", "Te", "Te", "Pt", "Te", "Te", "Pt", "Te", "Te", "Pt", "Te", "Te", "Pt", "Te", "Cr", "Cr", "Cr", "Cr", "Cr", "Cr", "Cr", "Cr", "Cr", "Cr", "Cr", "Cr", "Cr", "Cr", "Cr", "Cr", "Cr", "Cr", "Cr", "Cr", "Cr", "Cr", "Cr", "Cr", "Cr", "Cr", "Cr", "Cr", "Cr", "Cr", "Cr", "Cr", "Cr", "Cr", "Cr", "Cr", "Cr", "Cr", "Cr", "Cr", "Cr", "Cr", "Cr", "Cr", "Cr", "Cr", "Cr", "Cr", "Cr", "Cr", "Cr", "Cr", "Cr", "Cr", "Cr", "Cr", "Cr", "Cr", "Cr", "Cr", "Cr", "Cr", "Cr", "Cr", "Cr", "Cr", "Cr", "Cr", "Cr", "Cr", "Cr", "Cr", "Cr", "Cr", "Cr", "Cr", "Cr", "Cr", "Cr", "Cr", "Cr", "Cr", "Cr", "Cr", "Cr", "Cr", "Cr", "Cr", "Cr", "Cr", "Cr", "Cr", "Cr", "Cr", "Cr", "Cr", "Cr", "Cr", "Cr", "Cr", "Cr", "Cr"], "positions_A": [[1.973, 4.202, 22.303], [1.968, 6.489, 20.869], [3.948, 5.334, 19.446], [3.948, 7.679, 22.256], [3.94, 9.914, 20.767], [5.927, 8.717, 19.222], [1.959, 11.031, 22.182], [1.968, 13.35, 20.845], [3.954, 12.3, 19.247], [3.945, 14.478, 22.299], [3.955, 16.76, 20.869], [5.934, 15.623, 19.457], [1.977, 17.94, 22.291], [1.977, 20.18, 20.807], [3.959, 18.986, 19.322], [3.957, 21.333, 22.206], [3.957, 23.625, 20.813], [5.941, 22.511, 19.212], [1.977, 24.752, 22.24], [1.975, 27.055, 20.841], [3.958, 25.937, 19.382], [0.002, 0.009, 16.94], [1.978, 1.416, 16.926], [0.002, 2.816, 17.01], [1.98, 4.246, 16.964], [0.0, 5.63, 16.949], [1.98, 7.063, 16.996], [-0.001, 8.48, 17.036], [1.98, 9.9, 16.896], [-0.001, 11.274, 16.898], [1.98, 12.698, 17.037], [0.0, 14.114, 16.975], [1.979, 15.53, 16.951], [0.001, 16.946, 17.015], [1.98, 18.372, 16.991], [0.001, 19.77, 16.907], [1.981, 21.17, 16.938], [0.001, 22.592, 17.034], [1.979, 22.586, 14.992], [1.979, 0.0, 14.992], [0.0, 1.412, 14.992], [1.979, 2.823, 14.992], [0.0, 4.235, 14.992], [1.979, 5.646, 14.992], [0.0, 7.058, 14.992], [1.979, 8.47, 14.992], [0.0, 9.881, 14.992], [1.979, 11.293, 14.992], [0.0, 12.705, 14.992], [1.979, 14.116, 14.992], [0.0, 15.528, 14.992], [1.979, 16.94, 14.992], [0.0, 18.351, 14.992], [1.979, 19.763, 14.992], [0.0, 21.174, 14.992], [1.979, 21.174, 12.964], [0.0, 22.586, 12.964], [-1.979, 23.998, 12.964], [1.979, 1.412, 12.964], [0.0, 2.823, 12.964], [1.979, 4.235, 12.964], [0.0, 5.646, 12.964], [1.979, 7.058, 12.964], [0.0, 8.47, 12.964], [1.979, 9.881, 12.964], [0.0, 11.293, 12.964], [1.979, 12.705, 12.964], [0.0, 14.116, 12.964], [1.979, 15.528, 12.964], [0.0, 16.94, 12.964], [1.979, 18.351, 12.964], [0.0, 19.763, 12.964], [1.979, 19.763, 10.944], [0.0, 21.174, 10.944], [1.979, 22.586, 10.944], [1.979, 0.0, 10.944], [0.0, 1.412, 10.944], [1.979, 2.823, 10.944], [0.0, 4.235, 10.944], [1.979, 5.646, 10.944], [0.0, 7.058, 10.944], [1.979, 8.47, 10.944], [0.0, 9.881, 10.944], [1.979, 11.293, 10.944], [0.0, 12.705, 10.944], [1.979, 14.116, 10.944], [0.0, 15.528, 10.944], [1.979, 16.94, 10.944], [0.0, 18.351, 10.944], [1.979, 18.351, 8.927], [0.0, 19.763, 8.927], [1.979, 21.174, 8.927], [0.0, 22.586, 8.927], [0.0, 0.0, 8.927], [1.979, 1.412, 8.927], [0.0, 2.823, 8.927], [1.979, 4.235, 8.927], [0.0, 5.646, 8.927], [1.979, 7.058, 8.927], [0.0, 8.47, 8.927], [1.979, 9.881, 8.927], [0.0, 11.293, 8.927], [1.979, 12.705, 8.927], [0.0, 14.116, 8.927], [1.979, 15.528, 8.927], [0.0, 16.94, 8.927], [1.979, 16.94, 7.0], [0.0, 18.351, 7.0], [1.979, 19.763, 7.0], [0.0, 21.174, 7.0], [1.979, 22.586, 7.0], [1.979, 0.0, 7.0], [0.0, 1.412, 7.0], [1.979, 2.823, 7.0], [0.0, 4.235, 7.0], [1.979, 5.646, 7.0], [0.0, 7.058, 7.0], [1.979, 8.47, 7.0], [0.0, 9.881, 7.0], [1.979, 11.293, 7.0], [0.0, 12.705, 7.0], [1.979, 14.116, 7.0], [0.0, 15.528, 7.0]]}, "structure_after_dft": {"cell_A": [[3.959, 0.0, 0.0], [-1.979, 23.998, 0.0], [0.0, 0.0, 29.303]], "symbols": ["Te", "Pt", "Te", "Te", "Pt", "Te", "Te", "Pt", "Te", "Te", "Pt", "Te", "Te", "Pt", "Te", "Te", "Pt", "Te", "Te", "Pt", "Te", "Cr", "Cr", "Cr", "Cr", "Cr", "Cr", "Cr", "Cr", "Cr", "Cr", "Cr", "Cr", "Cr", "Cr", "Cr", "Cr", "Cr", "Cr", "Cr", "Cr", "Cr", "Cr", "Cr", "Cr", "Cr", "Cr", "Cr", "Cr", "Cr", "Cr", "Cr", "Cr", "Cr", "Cr", "Cr", "Cr", "Cr", "Cr", "Cr", "Cr", "Cr", "Cr", "Cr", "Cr", "Cr", "Cr", "Cr", "Cr", "Cr", "Cr", "Cr", "Cr", "Cr", "Cr", "Cr", "Cr", "Cr", "Cr", "Cr", "Cr", "Cr", "Cr", "Cr", "Cr", "Cr", "Cr", "Cr", "Cr", "Cr", "Cr", "Cr", "Cr", "Cr", "Cr", "Cr", "Cr", "Cr", "Cr", "Cr", "Cr", "Cr", "Cr", "Cr", "Cr", "Cr", "Cr", "Cr", "Cr", "Cr", "Cr", "Cr", "Cr", "Cr", "Cr", "Cr", "Cr", "Cr", "Cr", "Cr", "Cr", "Cr", "Cr"], "positions_A": [[1.973, 4.206, 22.257], [1.974, 6.5, 20.843], [3.953, 5.324, 19.441], [3.953, 7.724, 22.2], [3.953, 9.949, 20.729], [5.932, 8.719, 19.198], [1.974, 11.058, 22.147], [1.973, 13.39, 20.845], [3.953, 12.362, 19.22], [3.952, 14.526, 22.279], [3.952, 16.816, 20.854], [5.932, 15.656, 19.458], [1.972, 17.971, 22.274], [1.97, 20.22, 20.831], [3.948, 19.066, 19.367], [3.95, 21.349, 22.256], [3.951, 23.619, 20.857], [5.932, 22.525, 19.202], [1.972, 24.756, 22.265], [1.973, 27.046, 20.829], [3.952, 25.866, 19.421], [-0.0, 0.007, 16.927], [1.979, 1.43, 16.923], [0.0, 2.824, 16.958], [1.979, 4.255, 16.904], [-0.0, 5.623, 16.94], [1.979, 7.065, 16.931], [-0.0, 8.456, 17.0], [1.98, 9.894, 16.88], [-0.0, 11.261, 16.874], [1.979, 12.694, 17.003], [-0.0, 14.098, 16.947], [1.979, 15.524, 16.943], [0.0, 16.93, 16.941], [1.979, 18.356, 16.939], [0.0, 19.737, 16.916], [1.979, 21.165, 16.893], [-0.0, 22.576, 17.008], [1.979, 22.586, 14.979], [1.979, 0.0, 14.979], [0.0, 1.412, 14.979], [1.979, 2.823, 14.979], [0.0, 4.235, 14.979], [1.979, 5.646, 14.979], [0.0, 7.058, 14.979], [1.979, 8.47, 14.979], [0.0, 9.881, 14.979], [1.979, 11.293, 14.979], [0.0, 12.705, 14.979], [1.979, 14.116, 14.979], [0.0, 15.528, 14.979], [1.979, 16.94, 14.979], [0.0, 18.351, 14.979], [1.979, 19.763, 14.979], [0.0, 21.174, 14.979], [1.979, 21.174, 12.967], [0.0, 22.586, 12.967], [-1.979, 23.998, 12.967], [1.979, 1.412, 12.967], [0.0, 2.823, 12.967], [1.979, 4.235, 12.967], [0.0, 5.646, 12.967], [1.979, 7.058, 12.967], [0.0, 8.47, 12.967], [1.979, 9.881, 12.967], [0.0, 11.293, 12.967], [1.979, 12.705, 12.967], [0.0, 14.116, 12.967], [1.979, 15.528, 12.967], [0.0, 16.94, 12.967], [1.979, 18.351, 12.967], [0.0, 19.763, 12.967], [1.979, 19.763, 10.959], [0.0, 21.174, 10.959], [1.979, 22.586, 10.959], [1.979, 0.0, 10.959], [0.0, 1.412, 10.959], [1.979, 2.823, 10.959], [0.0, 4.235, 10.959], [1.979, 5.646, 10.959], [0.0, 7.058, 10.959], [1.979, 8.47, 10.959], [0.0, 9.881, 10.959], [1.979, 11.293, 10.959], [0.0, 12.705, 10.959], [1.979, 14.116, 10.959], [0.0, 15.528, 10.959], [1.979, 16.94, 10.959], [0.0, 18.351, 10.959], [1.979, 18.351, 8.942], [0.0, 19.763, 8.942], [1.979, 21.174, 8.942], [0.0, 22.586, 8.942], [0.0, 0.0, 8.942], [1.979, 1.412, 8.942], [0.0, 2.823, 8.942], [1.979, 4.235, 8.942], [0.0, 5.646, 8.942], [1.979, 7.058, 8.942], [0.0, 8.47, 8.942], [1.979, 9.881, 8.942], [0.0, 11.293, 8.942], [1.979, 12.705, 8.942], [0.0, 14.116, 8.942], [1.979, 15.528, 8.942], [0.0, 16.94, 8.942], [1.979, 16.94, 7.012], [0.0, 18.351, 7.012], [1.979, 19.763, 7.012], [0.0, 21.174, 7.012], [1.979, 22.586, 7.012], [1.979, 0.0, 7.012], [0.0, 1.412, 7.012], [1.979, 2.823, 7.012], [0.0, 4.235, 7.012], [1.979, 5.646, 7.012], [0.0, 7.058, 7.012], [1.979, 8.47, 7.012], [0.0, 9.881, 7.012], [1.979, 11.293, 7.012], [0.0, 12.705, 7.012], [1.979, 14.116, 7.012], [0.0, 15.528, 7.012]]}}], "notes_on_the_results": {"notes": ["in the slab's own method the sheet's valence edge lies at +0.06 eV from the Fermi level, so with 0.1 eV of smearing holes enter that band and hold the Fermi level there; the hole barrier uses HSE06's edge with its spin–orbit shift, which lies at +0.33 eV from that one", "a negative hole barrier means that there is none, and its size is overstated, by up to 0.33 eV, since in the slab's own method, which has no spin–orbit coupling, that band begins to fill so much later", "the sheet is bound by over 2 J/m², so mixed states probably fill its gap, and the barriers only say where the free sheet's edges would lie"]}, "run_times": ["starting structure from the learned potential PET-MAD, 2 runs (106 to 123 atoms): 45 to 58 s each on 16 vCPUs (AMD EPYC, Intel Xeon).", "r²SCAN+rVV10 relaxation in our DFT code, 2 runs (106 to 123 atoms): 1,322 to 1,814 s each on 60 vCPUs (AMD EPYC, Intel Xeon).", "r²SCAN+rVV10 single point in our DFT code, 2 runs (106 to 123 atoms): 194 to 335 s each on 60 vCPUs (AMD EPYC, Intel Xeon).", "r²SCAN+rVV10 single points on the whole and its two parts in our DFT code, 2 runs (106 to 123 atoms): 286 to 573 s each on 60 vCPUs (AMD EPYC, Intel Xeon)."]}